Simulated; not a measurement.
{"formula": "FeRhPdPt", "space_group": "I-4m2", "property": "Bader charges", "method": {"name": "r²SCAN, with Bader's analysis of the density", "program": "our DFT code", "known_error": "In our tests on over 100 crystals, our DFT code's and VASP's mean charges of an element differed by 0.01 e in the median, and by about 0.3 e at most, in perchlorates, where our DFT code's match a calculation with all the electrons."}, "notes": ["A Bader charge is not an oxidation state: in a salt it's usually smaller, and in an alloy it also counts how the atoms share the space.", "Our own script averages the atoms' charges, and gives any maximum of the density on a bond between two like atoms of a non-metal or metalloid to those atoms.", "Electrons between the atoms, as in an electride, count as an atom's unless the density has a maximum there.", "The values leave out spin–orbit coupling.", "The remaining notes are on the crystal's structure and ground state.", "r²SCAN puts the magnetic metals Cr, Fe and Co too low in energy beside many of their compounds, so one that has been made can seem unstable, most of all where that element is among its competing phases.", "The magnetic orders were compared without spin–orbit coupling, which is strong on Rh, and can change which is lowest.", "r²SCAN can give a metal moments that are too large, or that the real one lacks, and can choose the wrong order."], "values": {"mean_charges_e": {"Fe": 0.86, "Rh": -0.09, "Pd": -0.19, "Pt": -0.58}, "mean_basin_volumes_Å3": {"Fe": 10.1, "Rh": 14.9, "Pd": 14.7, "Pt": 17.3}}, "structure": {"cell": {"a": 3.832, "c": 7.768}, "sites": [["Fe", "2a", 0, 0, 0], ["Rh", "2b", 0, 0, 0.5], ["Pd", "2c", 0, 0.5, 0.25], ["Pt", "2d", 0, 0.5, 0.75]], "relaxed_in": "r²SCAN", "starting_structure": "a calculated one from the Alexandria database"}, "ground_state": {"method": "r²SCAN", "program": "our DFT code", "energy_above_hull_meV_per_atom": 54, "magnetic_order": "ferromagnetic"}, "run_times": {"this_property": ["Our DFT code, r²SCAN single point with Bader charges (4 atoms, 3,456 k-points, spin-polarised): 3.0 min on 4 vCPUs (Intel Xeon)."]}}